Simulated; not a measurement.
{"formula": "Mn3TeO8", "space_group": "P1", "property": "magnetic ground state among collinear orders", "method": {"name": "r²SCAN+U (U = 1.7 eV on Mn)", "program": "dft", "known_error": "On oxides and halides with a U in our tests, it told rightly whether a magnet has a net moment or is an antiferromagnet in 158 of 184, missed measured ordered moments by 0.3 μB on average, and gave an order to 10 of 11 that really have none. Its competing phases and elements may have used one too. Put on one zero, their energies agreed within 0.13 meV per atom in nine of ten, but about one magnetic run in fifty ended in another state."}, "notes": ["The moments are spins alone, and a site's is that within a sphere whose radius is about 0.4 of its atom's shortest bond.", "A label such as Mn1 counts that element's sites, in the structure's order.", "The values with spin–orbit coupling rest on a further run, with no atom moved and the spins started along c. All the others leave it out.", "In our tests on oxides, the gap in r²SCAN with a U missed measured ones by 0.5 eV on average, and was about as often too wide as too narrow."], "caution": "Some of these results are doubtful; see the notes after them.", "structure": {"cell": {"a": 4.546, "b": 4.909, "c": 5.581, "alpha": 87.87, "beta": 87.43, "gamma": 85.61}, "sites": [["Mn", "1a", 0, 0, 0], ["Mn", "1a", 0.0123, 0.4994, 0.3125], ["Mn", "1a", 0.5049, 0.0023, 0.4891], ["Te", "1a", 0.5041, 0.4965, 0.7926], ["O", "1a", 0.2425, 0.1698, 0.2754], ["O", "1a", 0.2407, 0.6621, 0.0307], ["O", "1a", 0.2746, 0.1816, 0.7598], ["O", "1a", 0.2827, 0.6925, 0.5407], ["O", "1a", 0.7275, 0.3089, 0.5314], ["O", "1a", 0.729, 0.807, 0.7448], ["O", "1a", 0.7615, 0.331, 0.0219], ["O", "1a", 0.7684, 0.8351, 0.2599]], "relaxed_in": "r²SCAN+U (U = 1.7 eV on Mn)", "starting_structure": "a calculated one from the Open Quantum Materials Database"}, "values": {"magnetic_order": "antiferromagnetic", "kind_of_order_is_decided_in_this_method": false, "net_moment_μB_per_formula_unit": 0.0, "site_moments_μB": {"Mn1": [3.28, -3.28], "Mn2": [3.32, -3.32], "Mn3": [2.58, -2.58], "O3": [0.04, -0.04]}, "with_spin_orbit": {"sizes_of_spin_moments_μB": {"Mn": {"from": 2.58, "to": 3.32}}}, "without_it_on_the_same_k_points": {"sizes_of_spin_moments_μB": {"Mn": {"from": 2.58, "to": 3.32}}}, "list_of_orders": [{"order": "parallel spins", "energy_meV_per_magnetic_atom": 0}, {"order": "the ground state's order (spins opposed in all of the Mn1–Mn2 pairs at 2.97 Å, none of the Mn2–Mn3 pairs at 3.40 Å, all at 3.57 Å, none of the Mn1–Mn3 pairs at 3.58 Å and all of the Mn2–Mn3 pairs at 3.64 Å)", "energy_meV_per_magnetic_atom": 2.4}, {"order": "spins opposed in all of the Mn1–Mn2 pairs at 2.97 Å, none of the Mn2–Mn3 pairs at 3.40 Å, all at 3.57 Å, all of the Mn1–Mn3 pairs at 3.58 Å and all of the Mn2–Mn3 pairs at 3.64 Å", "energy_meV_per_magnetic_atom": 3.4}]}, "ground_state": {"method": "r²SCAN+U", "program": "dft", "energy_above_hull_meV_per_atom": 29}, "notes_on_the_results": {"notes": ["By their coarse meshes of k-points, the list's energies can be several meV off.", "The magnetic order is undecided, since the lowest states are too close to rank with confidence. One of them has a net moment of 11.0 μB per formula unit, and the values are for another. Spins are opposed in all of the Mn1–Mn2 pairs at 2.96 Å and in none at 3.07 Å. The spins form (110) layers 1.8 Å apart, two up and two down.", "This is the lowest state found from 33 collinear starts. The list's distances and energies, per Mn, are from rougher runs with fewer k-points, on the structure relaxed from parallel spins. With the two compared states relaxed and with the full k-points, this state lies 0.5 meV per Mn below parallel spins. The gap depends on the order: in r²SCAN+U and on the same k-points, another state, with a net moment of 11.0 μB per formula unit, has a gap that is 0.70 eV narrower. The list leaves out further states, from +5.0 up.", "The electrons with a U may settle in several states, and this is the lowest that a search found in this cell."]}}